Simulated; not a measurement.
{"formula": "K3Mn2F7", "space_group": "I4/mmm", "property": "magnetic ordering temperature, exchange couplings and magnons", "method": {"name": "r²SCAN+U (U = 1.7 eV on Mn) fit to collinear orders' energies, with a classical Monte Carlo", "program": "The DFT code and UppASD 6.0.2", "known_error": "On oxides and fluorides with a U it was mostly too low, and came within a quarter of the measured ordering temperature for 7 of 9 in our first test but only 1 of 11 in a second, where it gave 0.1 to 2 times the measured one, and it was far too high for a ferromagnetic iodide."}, "notes": ["The couplings are from the energies of collinear orders, with the relaxed crystal held. 13 runs were made, in cells of up to 24 atoms. The k-meshes have 32 to 64 points.", "The Curie–Weiss temperature is much rougher than an ordering temperature, and can have the wrong sign where couplings compete.", "A coupling's neighbours are the number of such pairs that an atom of its first site has, on average.", "With the same couplings, quantum spins S would have mean-field and Curie–Weiss temperatures (S + 1)/S times as large as these classical ones.", "With a U the couplings and magnons may still be too strong. Classical spins order too low, which can hide that in the temperature.", "The remaining notes are on the crystal's structure and ground state.", "In our tests on five chlorides and bromides, the gap in r²SCAN with a U was up to 1.5 eV too narrow. We have tested no fluoride, whose gap may be several eV too narrow.", "r²SCAN+U can choose the wrong magnetic order, or give one to a crystal that really has none."], "caution": "Some of these results are doubtful; see the notes after them.", "values": {"neel_temperature_K": 56, "mean_field_temperature_K": 106, "curie_weiss_temperature_K": -113, "model_keeps_the_order": true, "magnon_bandwidth_meV": 11, "fastest_magnon_speed_km_per_s": 4.5, "mean_spins_with_what_they_induce_μB": {"Mn": 5.0}, "chief_couplings": [{"pair": "Mn–Mn", "distance_Å": 4.19, "neighbours": 4, "spins": "opposed", "J_meV": -5.82}, {"pair": "Mn–Mn", "distance_Å": 4.23, "neighbours": 1, "spins": "opposed", "J_meV": -5.08}, {"pair": "Mn–Mn", "distance_Å": 5.92, "neighbours": 4, "spins": "parallel", "J_meV": -0.1}, {"pair": "Mn–Mn", "distance_Å": 5.95, "neighbours": 4, "spins": "parallel", "J_meV": -0.12}]}, "measured": ["The measured magnetic order is antiferromagnetic, at low temperature (quoted by Uijen and de Wijn, Journal of Magnetism and Magnetic Materials, 1980).", "The measured Néel temperature is 58.3 K (quoted by Uijen and de Wijn, Journal of Magnetism and Magnetic Materials, 1980).", "A real order can be non-collinear, or repeat over a longer distance than any of the few arrangements that are calculated.", "Measured: Néel temperature 58 K."], "structure": {"cell": {"a": 4.189, "c": 21.516}, "sites": [["K", "2a", 0, 0, 0], ["K", "4e", 0, 0, 0.1849], ["Mn", "4e", 0, 0, 0.4017], ["F", "2b", 0, 0, 0.5], ["F", "4e", 0, 0, 0.3046], ["F", "8g", 0, 0.5, 0.0962]], "relaxed_in": "r²SCAN+U (U = 1.7 eV on Mn)", "starting_structure": "a calculated one from the Materials Project"}, "ground_state": {"method": "r²SCAN+U", "program": "dft", "energy_above_hull_meV_per_atom": 0, "magnetic_order": "antiferromagnetic"}, "notes_on_the_results": {"notes": ["They are fitted to E = −Σ J e·e over pairs of unit vectors, so a positive J favours parallel spins. There are 6 couplings, out to 7.3 Å, which take in those of longer bonds. Of the couplings, 2 are too small to tell from none, and taken as none. The fit misses the energies by 0.02 meV per spin, where those energies span 28 meV per spin.", "All of one atom's couplings add up to: Mn +27.5 meV. In such a sum each counts as positive where it favours this order. In the model, parallel spins lie 28 meV per spin above this order, with the structure held.", "In the model this order is stable against every small turn, so no spiral, canting or other order lies lower.", "In one direction its order has next to no stiffness, since its layers or chains are hardly coupled or since couplings cancel, and a lone layer or chain of such spins never quite orders. So the Monte Carlo's figure is only an estimate: the temperature at which the order spreads across the finite sample that was simulated, or across one of its layers. Whether and where the real crystal orders would depend on its anisotropy and on quantum fluctuations, which are left out.", "The magnons are from linear spin-wave theory without anisotropy. The long waves' speed in the slowest direction couldn't be settled."]}, "run_times": {"this_property": ["r²SCAN+U single point, 9 runs (spin-polarised): from 9 s (12 atoms, 64 k-points) to 33 s (24 atoms, 32 k-points) on 4 vCPUs (AMD EPYC), summing to 2.7 min.", "r²SCAN+U single point, 4 runs (24 atoms, 36 k-points, spin-polarised): 7 to 12 s each on 16 vCPUs (AMD EPYC), summing to 38 s.", "UppASD, classical Heisenberg Monte Carlo temperature scan with the model's ground state and spin waves (4 spins and 26 couplings per cell, supercells of some thousands of spins): 32 s on 16 vCPUs (AMD EPYC).", "Together these used 29 vCPU-minutes."]}}